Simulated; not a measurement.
{"material": "amorphous SiO₂/largely crystalline HfO₂ with an oxide layer of 50% Ge and 50% Y", "family": "dipole layers between amorphous silica and largely crystalline hafnia", "design": {"dopant": "Y", "codopant": "Ge", "share": 50}, "added_cations_1e14_per_cm2": {"Ge": 3.63, "Y": 3.63}, "method": "Learned potentials made this structure. NEP89 quenched the two films, and PET-MAD relaxed them, and then, with every mass set to 25 u, melted the middle of the stack at 5000 K, held it at 3200 K for 4.5 ps, cooled it to 1400 K in 9 ps and then to 100 K, and relaxed it. r²SCAN at 500 eV (PAW, Γ point, dipole correction) then relaxed it for up to 12 steps, towards 0.12 eV/Å. Atoms tagged 0 stayed where the potentials put them, and those tagged 2 moved as one body. The undoped stacks' and crystalline oxides' values were calculated beforehand in the DFT code, with the same PAW files. A threshold shift is the vacuum step of a blank, which is the same stack with a layer of HfO₂, less this stack's.", "check_against_measurements": "This method missed its check: for six elements, differences between mean shifts were 0.32 V off, where 0.25 was allowed and predicting no change gives 0.44. That supports a large change's direction, and not its size. The other quantities are unchecked. No measured shift was compared for Ge. Measured with Y alone, in other stacks: −0.14 V for 0.1 nm of its oxide, and −0.22 V for 0.7 nm (Zheng et al., IEEE Transactions on Electron Devices, 2022).", "limits": "There is no silicon channel, gate metal or fixed charge, and the layer was put at the interface by hand. The potentials have no explicit long-range electrostatics. PET-MAD's energies favour large dipoles more than r²SCAN's do, so it probably exaggerates differences between layers. The slab's free faces can set its gap. The melt's height is fixed by an assumed volume for each oxide, which the added thickness mostly repeats.", "note": "This is one small glass. Its step scatters from glass to glass by 0.6 to 1.2 V, depending on the layer, so only the mean of many is a prediction. A state's shares are as the DFT code divides it among the atoms, and another division would give other shares.", "zero_of_the_shifts": "The blank only adds HfO₂ to HfO₂, which should shift nothing, yet its vacuum step lies 0.26 ± 0.05 V from that of the stack with no layer, for an unknown cause. So the zero of these shifts is unsure by about that much, and those from the blank were mostly more negative than the measured ones. This layer's mean shift is negative from the blank and positive from the stack with no layer, so the calculation doesn't show which way it moves a threshold.", "threshold_shift_of_all_cells_V": {"mean": -0.162, "standard_error": 0.073, "cells": 127, "mean_from_the_stack_with_no_layer": 0.098}, "r2SCAN": {"vacuum_step_hafnia_less_silica_eV": -0.923, "slab_gap_eV": 3.835, "highest_filled_state_shares": {"O": 0.95, "Si": 0.0, "Hf": 0.05, "Y": 0.0, "Ge": 0.0}, "lowest_empty_state_shares": {"O": 0.51, "Si": 0.0, "Hf": 0.32, "Y": 0.04, "Ge": 0.13}, "threshold_shift_V": -0.104, "largest_force_left_eV_per_angstrom": 0.083, "dopants": {"Ge": {"effective_coordination_number": 3.87, "oxygen_bond_angstrom": 1.748, "share_of_its_oxygens_on_Si": 0.33, "share_of_its_oxygens_on_Hf": 0.8}, "Y": {"effective_coordination_number": 5.8, "oxygen_bond_angstrom": 2.286, "share_of_its_oxygens_on_Si": 0.45, "share_of_its_oxygens_on_Hf": 0.73}}, "Si_O_Si_bridges": 40, "oxygens_on_one_Si": 16, "O_O_bonds": 0}, "structure_from_the_learned_potentials": {"cell_angstrom": [10.5, 10.5, 29.0], "elements": "O Si O Si O O O O O O Si O Si O O O O Si O Si O O O Si O O Si O O O O Si Si Si O O Si O Si O O O O O O O Si Si Si O Si O Si Si O Si O O O O Si O Si Si O O O O O O Si O O Hf O O O O O O O Hf O O Hf O O Hf Hf Hf Hf O O O O O Hf O O O O O Hf O Hf Hf Hf O Hf O Hf Hf O O O Hf O Hf Hf O O O O Hf O O O O O O Hf O O Hf O O Hf O O Hf Hf O O O O O O O O O O Y O Ge O Y Y Ge O Ge O O Y O O Ge", "tags": "1000110001011011010110111001100111110001110011100010011110000100000001001121121222111222111222112121122121211221121121122122122221122211211222111111111111111111111111", "positions_angstrom": [[2.797, 2.786, 11.739], [8.499, 0.38, 6.341], [6.005, 5.307, 7.934], [9.253, 5.872, 6.876], [9.006, 0.379, 10.931], [7.034, 3.902, 9.78], [2.183, 1.842, 8.122], [8.112, 10.235, 7.785], [0.698, 2.908, 6.202], [6.123, 9.028, 9.296], [9.8, 2.844, 7.049], [9.855, 6.927, 15.638], [0.971, 1.889, 9.192], [5.594, 0.103, 7.315], [0.845, 3.174, 10.221], [6.629, 0.207, 12.261], [1.512, 9.627, 7.791], [6.667, 8.004, 10.446], [10.091, 1.973, 8.385], [9.362, 7.035, 9.784], [4.493, 3.678, 9.847], [7.318, 10.379, 5.329], [6.848, 0.992, 9.697], [4.143, 2.478, 10.903], [5.773, 8.314, 11.769], [7.854, 5.862, 6.044], [1.434, 7.113, 6.027], [8.452, 8.626, 14.16], [2.89, 8.45, 9.714], [1.994, 0.681, 5.762], [9.397, 4.352, 7.415], [9.848, 7.878, 14.302], [0.038, 0.344, 11.355], [1.192, 2.926, 11.787], [6.464, 6.97, 18.533], [2.343, 8.001, 12.51], [5.011, 2.874, 6.126], [5.503, 6.865, 5.826], [4.252, 7.87, 5.834], [0.346, 7.382, 10.389], [10.354, 7.093, 12.956], [1.018, 0.539, 10.072], [9.069, 6.907, 8.14], [4.816, 9.271, 5.118], [8.308, 8.135, 10.407], [6.437, 6.425, 10.166], [7.402, 5.219, 10.651], [2.5, 8.381, 8.182], [2.096, 2.129, 6.518], [8.59, 2.023, 6.319], [0.798, 7.899, 11.894], [5.71, 4.23, 5.545], [5.738, 3.947, 8.81], [6.473, 4.801, 15.34], [7.016, 4.989, 12.221], [7.534, 0.974, 11.2], [8.948, 5.595, 10.431], [1.685, 7.072, 7.647], [0.053, 6.23, 5.908], [9.991, 10.393, 6.035], [1.025, 9.971, 6.261], [5.184, 2.592, 12.226], [6.66, 10.376, 8.497], [6.28, 5.552, 6.333], [3.852, 8.416, 7.301], [5.303, 1.534, 5.244], [3.381, 3.003, 6.092], [5.571, 2.79, 7.671], [1.128, 8.597, 5.432], [7.908, 2.422, 11.934], [5.718, 0.02, 5.692], [2.946, 6.941, 5.341], [9.819, 8.115, 18.988], [4.852, 10.366, 16.758], [6.442, 9.179, 22.062], [2.373, 9.725, 16.263], [2.536, 7.044, 15.807], [6.44, 3.932, 22.063], [9.121, 2.918, 16.58], [8.193, 3.606, 23.874], [8.192, 8.857, 23.875], [4.69, 5.046, 22.357], [4.688, 8.695, 15.325], [1.235, 10.132, 20.204], [9.901, 6.144, 19.548], [9.941, 9.18, 22.058], [1.199, 1.164, 23.822], [8.191, 10.295, 22.349], [1.976, 1.132, 16.896], [3.149, 9.518, 19.593], [9.854, 10.039, 19.579], [9.944, 1.205, 21.868], [4.693, 1.164, 23.821], [2.939, 3.933, 22.064], [7.894, 9.848, 20.213], [2.227, 7.905, 18.791], [4.693, 10.294, 22.35], [10.451, 0.07, 17.61], [1.19, 3.604, 23.882], [8.05, 4.954, 15.045], [3.39, 3.395, 14.336], [6.442, 6.456, 21.872], [2.941, 7.71, 23.453], [8.217, 5.264, 20.302], [2.941, 2.457, 23.449], [6.646, 4.923, 18.986], [9.942, 2.459, 23.45], [4.737, 8.772, 18.07], [2.717, 8.812, 14.462], [1.187, 8.857, 23.876], [1.191, 5.044, 22.356], [9.507, 4.948, 16.314], [8.682, 5.33, 18.027], [2.944, 1.21, 21.861], [8.852, 1.402, 19.135], [3.089, 6.258, 19.773], [4.687, 3.604, 23.877], [6.065, 8.476, 19.72], [4.5, 1.669, 14.167], [9.945, 3.929, 22.063], [8.184, 1.167, 23.819], [3.58, 10.429, 13.449], [1.198, 6.416, 23.825], [1.19, 10.296, 22.348], [5.653, 6.092, 14.861], [2.946, 6.46, 21.869], [2.94, 9.184, 22.067], [9.941, 6.456, 21.872], [8.193, 6.416, 23.827], [0.573, 6.03, 17.662], [6.717, 1.159, 19.614], [6.44, 1.206, 21.863], [4.693, 8.853, 23.875], [6.442, 7.708, 23.454], [6.415, 2.986, 19.218], [0.634, 8.838, 14.732], [9.942, 7.712, 23.451], [4.791, 5.2, 20.089], [0.456, 1.576, 12.319], [6.44, 2.458, 23.447], [8.193, 5.046, 22.354], [4.692, 6.413, 23.831], [3.339, 0.5, 18.294], [5.038, 10.344, 20.224], [6.427, 0.263, 17.905], [1.186, 1.852, 15.192], [0.951, 2.455, 18.061], [3.366, 5.427, 17.793], [3.802, 1.52, 16.061], [4.321, 7.87, 20.355], [5.881, 0.491, 15.032], [4.911, 6.893, 16.716], [0.89, 3.955, 13.012], [1.688, 3.341, 14.471], [6.166, 3.372, 14.432], [6.467, 9.181, 13.772], [3.908, 9.51, 11.181], [6.706, 3.376, 12.731], [0.372, 9.454, 12.018], [9.821, 1.93, 17.769], [1.214, 5.442, 20.188], [6.122, 4.738, 16.945], [0.672, 8.325, 16.994], [1.111, 4.52, 15.711], [4.105, 0.983, 10.404], [2.02, 5.644, 16.732]]}, "structure_after_r2SCAN": {"cell_angstrom": [10.5, 10.5, 29.0], "elements": "O Si O Si O O O O O O Si O Si O O O O Si O Si O O O Si O O Si O O O O Si Si Si O O Si O Si O O O O O O O Si Si Si O Si O Si Si O Si O O O O Si O Si Si O O O O O O Si O O Hf O O O O O O O Hf O O Hf O O Hf Hf Hf Hf O O O O O Hf O O O O O Hf O Hf Hf Hf O Hf O Hf Hf O O O Hf O Hf Hf O O O O Hf O O O O O O Hf O O Hf O O Hf O O Hf Hf O O O O O O O O O O Y O Ge O Y Y Ge O Ge O O Y O O Ge", "tags": "1000110001011011010110111001100111110001110011100010011110000100000001001121121222111222111222112121122121211221121121122122122221122211211222111111111111111111111111", "positions_angstrom": [[2.872, 2.483, 11.688], [8.499, 0.38, 6.341], [6.005, 5.307, 7.934], [9.253, 5.872, 6.876], [8.975, 0.105, 11.164], [7.064, 3.872, 9.737], [2.183, 1.842, 8.122], [8.112, 10.235, 7.785], [0.698, 2.908, 6.202], [6.195, 8.978, 9.256], [9.8, 2.844, 7.049], [10.195, 6.722, 15.559], [0.966, 1.864, 9.192], [5.594, 0.103, 7.315], [0.911, 3.117, 10.259], [6.587, 0.334, 12.402], [1.512, 9.627, 7.791], [6.817, 7.969, 10.382], [10.091, 1.973, 8.385], [9.486, 6.988, 9.751], [4.489, 3.668, 9.83], [7.318, 10.379, 5.329], [6.928, 0.915, 9.746], [4.241, 2.398, 10.844], [6.005, 8.328, 11.731], [7.854, 5.862, 6.044], [1.434, 7.113, 6.027], [8.771, 8.466, 14.124], [2.913, 8.456, 9.71], [1.994, 0.681, 5.762], [9.397, 4.352, 7.415], [10.166, 7.703, 14.25], [0.06, 0.216, 11.371], [1.291, 2.768, 11.797], [6.85, 6.708, 18.369], [2.58, 7.878, 12.416], [5.011, 2.874, 6.126], [5.503, 6.865, 5.826], [4.252, 7.87, 5.834], [0.481, 7.312, 10.316], [10.62, 6.959, 12.864], [0.915, 0.488, 10.02], [9.069, 6.907, 8.14], [4.816, 9.271, 5.118], [8.445, 8.086, 10.385], [6.554, 6.402, 10.116], [7.517, 5.185, 10.572], [2.5, 8.381, 8.182], [2.096, 2.129, 6.518], [8.59, 2.023, 6.319], [1.033, 7.804, 11.805], [5.71, 4.23, 5.545], [5.738, 3.947, 8.81], [6.879, 4.563, 15.242], [7.188, 4.962, 12.15], [7.578, 0.907, 11.256], [9.068, 5.53, 10.348], [1.685, 7.072, 7.647], [0.053, 6.23, 5.908], [9.991, 10.393, 6.035], [1.025, 9.971, 6.261], [5.318, 2.616, 12.102], [6.66, 10.376, 8.497], [6.28, 5.552, 6.333], [3.852, 8.416, 7.301], [5.303, 1.534, 5.244], [3.381, 3.003, 6.092], [5.571, 2.79, 7.671], [1.128, 8.597, 5.432], [8.057, 2.382, 11.805], [5.718, 0.02, 5.692], [2.946, 6.941, 5.341], [10.24, 7.855, 18.924], [5.218, 10.099, 16.687], [6.888, 8.838, 21.944], [2.751, 9.482, 16.187], [2.906, 6.816, 15.701], [6.886, 3.591, 21.946], [9.558, 2.695, 16.523], [8.638, 3.265, 23.756], [8.638, 8.516, 23.757], [5.136, 4.706, 22.239], [5.056, 8.464, 15.201], [1.663, 9.836, 20.097], [10.342, 5.863, 19.454], [10.387, 8.839, 21.941], [1.644, 0.823, 23.704], [8.636, 9.954, 22.231], [2.386, 0.89, 16.822], [3.556, 9.231, 19.502], [10.274, 9.781, 19.504], [10.39, 0.865, 21.75], [5.138, 0.823, 23.703], [3.384, 3.592, 21.946], [8.317, 9.577, 20.108], [2.616, 7.616, 18.712], [5.138, 9.953, 22.232], [10.86, -0.179, 17.534], [1.635, 3.263, 23.764], [8.452, 4.683, 14.929], [3.784, 3.129, 14.233], [6.887, 6.115, 21.754], [3.386, 7.369, 23.336], [8.667, 4.913, 20.172], [3.386, 2.116, 23.331], [7.067, 4.662, 18.883], [10.387, 2.119, 23.332], [5.016, 8.466, 17.9], [3.05, 8.593, 14.385], [1.632, 8.516, 23.758], [1.637, 4.704, 22.239], [9.909, 4.718, 16.207], [9.086, 5.131, 17.9], [3.389, 0.869, 21.744], [9.248, 1.147, 19.048], [3.55, 5.989, 19.673], [5.133, 3.263, 23.76], [6.486, 8.332, 19.41], [4.96, 1.412, 14.067], [10.39, 3.588, 21.945], [8.63, 0.826, 23.701], [3.916, 10.225, 13.394], [1.643, 6.076, 23.708], [1.636, 9.955, 22.231], [6.063, 5.846, 14.734], [3.392, 6.119, 21.752], [3.385, 8.844, 21.949], [10.386, 6.115, 21.754], [8.639, 6.075, 23.71], [0.963, 5.79, 17.559], [7.134, 0.897, 19.558], [6.885, 0.866, 21.745], [5.138, 8.513, 23.757], [6.888, 7.367, 23.336], [6.858, 2.685, 19.005], [0.971, 8.638, 14.676], [10.387, 7.371, 23.333], [5.234, 4.888, 19.963], [0.453, 1.471, 12.311], [6.885, 2.118, 23.329], [8.639, 4.705, 22.236], [5.137, 6.072, 23.714], [3.758, 0.239, 18.202], [5.424, 10.087, 20.127], [6.815, -0.278, 17.967], [1.579, 1.605, 15.121], [1.374, 2.186, 18.02], [3.787, 5.191, 17.669], [4.197, 1.256, 15.944], [4.798, 7.601, 20.187], [6.305, 0.258, 15.06], [5.297, 6.623, 16.582], [1.163, 3.78, 13.058], [2.092, 3.091, 14.409], [6.513, 3.157, 14.32], [6.781, 9.02, 13.733], [4.087, 9.464, 11.128], [6.859, 3.342, 12.592], [0.609, 9.357, 11.966], [10.241, 1.682, 17.701], [1.657, 5.15, 20.066], [6.523, 4.486, 16.832], [1.058, 8.077, 16.934], [1.532, 4.278, 15.647], [4.296, 0.915, 10.292], [2.418, 5.418, 16.65]]}, "run_times": ["melt and quench of 2 cells with the learned potential PET-MAD, 64 runs (166 atoms): 2,985 to 5,822 s each on 4 vCPUs (AMD EPYC, Intel Xeon).", "r²SCAN relaxation, 128 runs (166 atoms): 103 to 894 s each on 16 vCPUs (AMD EPYC, Intel Xeon).", "HSE06 single point, 4 runs (166 atoms): 470 to 863 s each on 16 vCPUs (AMD EPYC, Intel Xeon)."]}